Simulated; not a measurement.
{"material": "ZrO2 with Al on 6.25% of the cation sites and compensating vacancies on 1.56% of the O sites, as a (111) film at 0% biaxial strain", "series": ["Fluorite oxides with 2 Al on cation sites and 1 anion vacancy, in a cell of 32 formula units, as a (111) film at 0% strain: the host changes", "ZrO2 with 2 X on cation sites and 1 anion vacancy, in a cell of 32 formula units, as a (111) film at 0% strain: the element X changes", "ZrO2 with 2n Al on cation sites and n anion vacancies, in a cell of 32 formula units, as a (111) film at 0% strain: the number n changes", "ZrO2 with 2 Al on cation sites and 1 anion vacancy, in a cell of 32 formula units, as a (111) film: the strain changes"], "method": "Plane-wave PAW DFT in our DFT code, with static nuclei, in a neutral periodic cell of 32 formula units, Zr30Al2O63. Structures were searched with the learned potential PET-MAD, which also proposed the steps, and relaxed on r²SCAN+rVV10's forces at the k-point (¼, ¼, ¼). Values in r²SCAN, PBEsol and LDA are each relaxed again in that functional, on its own lattice, and HSE06's are single points on the r²SCAN+rVV10 structures. Energies, gaps and charges are taken on four k-points that include Γ, after a search for lower electronic states, which also tries spin in the main method, and in the others if the gap is narrow. A gap is between the last filled and the first empty level there, a defect's included. The smooth cutoff is centred at 570 eV, or 510 eV in HSE06. The film is a bulk cell with no surfaces, whose plane is held at this strain from the same composition's stress-free polar phase (positive is tensile). It can stretch and shear out of that plane. The polar phase's long axis is a, its polar and spacer layers alternate along b, and its polar axis is c. Space groups are those of the pure oxides. The starting state was tested for a plateau by relaxing its atoms further, towards 0.001 eV/Å, and then its cell if they moved, and any fall of over 0.5 meV per formula unit was kept. The reversed states and any minimum on a route weren't tested so. The cations are in one fixed quasi-random arrangement. Coordinations are Hoppe's effective ones, with their weighted bond lengths. The dopants' and vacancies' sites aren't searched again in the reversed state, so it can differ in energy. Uniform reversal is a climbing elastic band on which the rows of anions along c are held in step, as is the ions' net shift along a and b. The atoms are otherwise free. A barrier is its top over the starting state. That top wasn't tested for a second unstable direction, so a lower way may lie beside it. The polarisation is half the charge that a reversal moves along c, by Berry phases. Those phases, and the images' and the reversed state's energies, are at (¼, ¼, ¼). The steepest slope is the field along c at which the band's own path would run downhill throughout. Nothing is relaxed in a field, so it only estimates the intrinsic coercive field. Real films switch by nuclei and moving walls, at lower fields. The free path holds no atoms, and its barrier depends on the cell's size. It was searched with PET-MAD, on which its way between the saddles rests. The other methods have only the saddle that is highest in the main one.", "known_errors": ["The checks against measurements give mean differences, for r²SCAN+rVV10 unless another method is named. Our marks were set beforehand. A value's is in brackets, and changes between compositions or stresses have to be within 50% of their size, with 80% going the right way.", "The polarisation by the tetragonal route, against spontaneous ones inferred from Y-doped HfO2 films: 12% off on 3 values (mark 20%). This met our marks.", "That polarisation, against √3 times the remanent one of (111) HfO2 films with Ce, Y or Zr: 2.1 times as large on 5 values (mark 20%); the changes are 46% off; 2 of 2 go the right way. This missed our marks. A remanent value counts only the part of a film that is polar and switches.", "The steepest slope of a uniform reversal's energy against its polarisation, on the route where it's least, against the coercive fields along c of (111) HfO2 films with Ce, Y or Zr: 7.7 times as large on 5 values (mark 50%). This missed our marks. Films switch by nuclei and moving walls.", "Barriers have no measured values. Other dopants weren't checked, nor the effects of vacancies or strain.", "VASP's r²SCAN+rVV10 differs by 4% on 22 barriers (of 74 meV per formula unit on average).", "In undoped crystals, on 24 barriers (of 106 meV per formula unit on average), the differences from the RPA are 5% for r²SCAN+rVV10, 7% for r²SCAN, 5% for PBEsol, 9% for LDA and 12% for HSE06.", "The free path is searched twice, the second time harder, and the lower sound one is kept. ", "Our DFT code warns that the Berry phases' mesh is coarse, but 2×2×4 k-points changed 15 polarisations by 0.3% at most.", "Another quasi-random arrangement of the dopants changed 48 uniform barriers by 11% on average, and 37 meV per formula unit at most."], "starting_state": {"r²SCAN+rVV10": {"a_b_c_A": [5.264, 5.045, 5.059], "volume_per_cation_site_A3": 33.59, "by_element": {"Al": {"coordination": 4.9, "bond_A": 1.891, "bader_charge_e": 2.59}, "Zr": {"coordination": 6.5, "bond_A": 2.136, "bader_charge_e": 2.69}, "O": {"coordination": 3.2, "bond_A": 2.117, "bader_charge_e": -1.36}}, "mean_anion_shifts_from_fluorite_A": {"tetragonal_along_a": 0.355, "polar_along_c": 0.223, "antipolar_along_c": 0.232}, "mean_stress_in_the_plane_GPa": -0.2}, "gap_eV": {"r²SCAN+rVV10": 4.04, "HSE06": 5.16}}, "uniform_reversal": {"by the tetragonal structure": {"motion": "The threefold oxygens go back through their fluorite sites, and the same layers end polar.", "no_band_to_a_reversed_state": "In r²SCAN+rVV10 the reversed state relaxed to a structure nearer to the tetragonal phase. It ended 0.17 Å rms from the pure tetragonal phase, with 0 atoms over 0.7 Å from its sites, and 7% of the way to the antipolar phase.", "barrier_to_the_tetragonal_phase_meV_per_formula_unit": {"r²SCAN+rVV10": 11.6, "HSE06": 12.0}, "r²SCAN+rVV10": {"tetragonal_minimum": "yes", "anions'_mean_travel_against_the_cations_A": 0.203, "effective_charge_of_an_anion_over_that_travel_e": -1.96, "images": {"charge_switched_uC_per_cm2": [0.0, 5.7, 11.5, 18.3, 23.3, 29.7, 37.3], "energy_meV_per_formula_unit": [0.0, 2.9, 8.3, 11.7, 10.1, 4.5, 0.6], "largest_force_left_eV_per_A": 0.03}}, "top": {"r²SCAN+rVV10": {"a_b_c_A": [5.249, 5.063, 5.072], "angles_deg": [89.7, 90.1, 89.9], "volume_per_cation_site_A3": 33.7, "by_element": {"Al": {"coordination": 4.1, "bond_A": 1.838, "bader_charge_e": 2.59}, "Zr": {"coordination": 6.3, "bond_A": 2.132, "bader_charge_e": 2.69}, "O": {"coordination": 3.1, "bond_A": 2.108, "bader_charge_e": -1.36}}, "mean_anion_shifts_from_fluorite_A": {"tetragonal_along_a": 0.325, "polar_along_c": 0.12, "antipolar_along_c": 0.111}, "mean_stress_in_the_plane_GPa": 0.7}, "gap_eV": {"r²SCAN+rVV10": 4.15, "HSE06": 5.27}}}, "with the layers changing roles": {"motion": "The spacer layers turn polar as the polar ones turn into spacers. Halfway is the Pbcn structure, or the tetragonal one where the antipolar shift vanishes.", "barrier_meV_per_formula_unit": {"r²SCAN+rVV10": 26.8, "r²SCAN": 25.3, "PBEsol": 28.1, "LDA": 27.4, "HSE06": 25.9}, "polarisation_uC_per_cm2": {"r²SCAN+rVV10": 38.9, "r²SCAN": 36.9, "PBEsol": 41.0, "LDA": 42.4}, "steepest_slope_as_a_field_there_and_back_MV_per_cm": {"r²SCAN+rVV10": [4.7, 2.8], "r²SCAN": [4.7, 3.0], "PBEsol": [5.0, 3.3], "LDA": [5.6, 4.0]}, "reversed_state's_energy_meV_per_formula_unit": {"r²SCAN+rVV10": 21.5, "r²SCAN": 19.4, "PBEsol": 21.5, "LDA": 25.0}, "antipolar_shift_near_halfway_A": {"r²SCAN+rVV10": 0.04, "r²SCAN": 0.04, "PBEsol": 0.04, "LDA": 0.03}, "r²SCAN+rVV10": {"polarisation_normal_to_the_film_uC_per_cm2": 22.7, "anions'_mean_travel_against_the_cations_A": 0.421, "effective_charge_of_an_anion_over_that_travel_e": -1.97, "images": {"charge_switched_uC_per_cm2": [0.0, 6.4, 11.9, 17.3, 22.7, 28.1, 33.4, 41.9, 49.4, 56.9, 64.2, 71.1, 77.9], "energy_meV_per_formula_unit": [0.0, 3.1, 8.3, 12.8, 14.6, 13.6, 11.4, 12.4, 18.0, 24.1, 26.8, 24.5, 21.5], "largest_force_left_eV_per_A": 0.03}}, "top": {"r²SCAN+rVV10": {"a_b_c_A": [5.27, 5.055, 5.073], "angles_deg": [89.8, 89.8, 89.7], "volume_per_cation_site_A3": 33.79, "by_element": {"Al": {"coordination": 4.8, "bond_A": 1.882, "bader_charge_e": 2.59}, "Zr": {"coordination": 6.2, "bond_A": 2.129, "bader_charge_e": 2.69}, "O": {"coordination": 3.1, "bond_A": 2.108, "bader_charge_e": -1.36}}, "mean_anion_shifts_from_fluorite_A": {"tetragonal_along_a": 0.336, "polar_along_c": -0.119, "antipolar_along_c": 0.131}, "mean_stress_in_the_plane_GPa": 0.6}, "gap_eV": {"r²SCAN+rVV10": 4.06, "HSE06": 5.16}}}, "across the cation planes": {"motion": "The threefold oxygens go on through a plane of cations, by the Pbcm structure. That moves charge the opposite way to the other two routes.", "barrier_meV_per_formula_unit": {"r²SCAN+rVV10": 131.0, "r²SCAN": 143.6, "PBEsol": 130.4, "LDA": 127.6, "HSE06": 161.9}, "polarisation_uC_per_cm2": {"r²SCAN+rVV10": 73.7, "r²SCAN": 75.1, "PBEsol": 72.1, "LDA": 71.9}, "steepest_slope_as_a_field_there_and_back_MV_per_cm": {"r²SCAN+rVV10": [15.6, 13.3], "r²SCAN": [16.6, 14.1], "PBEsol": [15.9, 13.9], "LDA": [16.6, 15.1]}, "reversed_state's_energy_meV_per_formula_unit": {"r²SCAN+rVV10": 15.7, "r²SCAN": 15.1, "PBEsol": 13.5, "LDA": 14.7}, "r²SCAN+rVV10": {"polarisation_normal_to_the_film_uC_per_cm2": 43.0, "anions'_mean_travel_against_the_cations_A": 0.78, "effective_charge_of_an_anion_over_that_travel_e": -2.01, "images": {"charge_switched_uC_per_cm2": [0.0, 8.2, 18.6, 34.3, 54.5, 78.9, 96.4, 112.3, 126.7, 139.2, 147.4], "energy_meV_per_formula_unit": [0.0, 6.1, 30.8, 76.8, 111.6, 130.8, 119.5, 91.3, 53.4, 23.8, 15.7], "largest_force_left_eV_per_A": 0.05}}, "top": {"r²SCAN+rVV10": {"a_b_c_A": [5.266, 4.985, 5.032], "angles_deg": [91.1, 90.3, 90.5], "volume_per_cation_site_A3": 33.01, "by_element": {"Al": {"coordination": 5.1, "bond_A": 1.922, "bader_charge_e": 2.59}, "Zr": {"coordination": 6.2, "bond_A": 2.131, "bader_charge_e": 2.67}, "O": {"coordination": 3.1, "bond_A": 2.103, "bader_charge_e": -1.35}}, "mean_anion_shifts_from_fluorite_A": {"tetragonal_along_a": 0.361, "polar_along_c": 0.638, "antipolar_along_c": 0.638}, "mean_stress_in_the_plane_GPa": 2.1}, "gap_eV": {"r²SCAN+rVV10": 3.76, "HSE06": 4.9}}}}, "easiest_uniform_route": {"r²SCAN+rVV10": "with the layers changing roles", "r²SCAN": "with the layers changing roles", "PBEsol": "with the layers changing roles", "LDA": "with the layers changing roles", "HSE06": "with the layers changing roles"}, "lowest_free_path_found": {"search": "PET-MAD relaxed 8 paths, towards 2 reversed states. The one that was kept, by its r²SCAN+rVV10 top, began as the route with the layers changing roles, taken as a moving front. It has 2 high summits in PET-MAD, of which r²SCAN+rVV10 refined 1.", "barrier_meV_per_formula_unit": {"r²SCAN+rVV10": 23.1, "r²SCAN": 21.3, "PBEsol": 23.9, "LDA": 25.5, "HSE06": 21.3}, "r²SCAN+rVV10": {"barrier_eV_per_cell": 0.74, "barrier_over_the_lowest_uniform_one": 0.86, "rows_of_oxygen_at_the_top": {"under a fifth of the way": 0, "on their way": 4, "over four fifths of the way": 12}}, "top": {"r²SCAN+rVV10": {"a_b_c_A": [5.28, 5.049, 5.077], "angles_deg": [89.9, 89.7, 89.7], "volume_per_cation_site_A3": 33.83, "by_element": {"Al": {"coordination": 4.8, "bond_A": 1.879, "bader_charge_e": 2.59}, "Zr": {"coordination": 6.3, "bond_A": 2.131, "bader_charge_e": 2.69}, "O": {"coordination": 3.1, "bond_A": 2.109, "bader_charge_e": -1.36}}, "mean_anion_shifts_from_fluorite_A": {"tetragonal_along_a": 0.349, "polar_along_c": -0.148, "antipolar_along_c": 0.166}, "mean_stress_in_the_plane_GPa": 0.6}, "gap_eV": {"r²SCAN+rVV10": 4.0, "HSE06": 5.1}}}, "changes": {"from": "ZrO2 with Al on 6.25% of the cation sites and compensating vacancies on 1.56% of the O sites, stress-free", "the barrier to uniform reversal with the layers changing roles, in meV per formula unit": {"r²SCAN+rVV10": 0.4, "r²SCAN": 0.6, "PBEsol": 0.4, "HSE06": 0.9, "methods_agree_on_the_sign": "too close to tell among these, but there is no value in LDA", "note": "The other case's record lists a doubt on this."}, "the barrier to uniform reversal across the cation planes, in meV per formula unit": {"r²SCAN+rVV10": 4.4, "r²SCAN": 3.9, "PBEsol": 3.9, "LDA": 5.5, "HSE06": 3.9, "methods_agree_on_the_sign": "yes"}, "the barrier on the lowest free path found, in meV per formula unit": {"r²SCAN+rVV10": -0.8, "r²SCAN": -0.8, "PBEsol": -0.5, "LDA": -0.9, "HSE06": -0.8, "methods_agree_on_the_sign": "too close to tell"}, "the polarisation that reverses across the cation planes, in μC/cm²": {"r²SCAN+rVV10": -0.1, "r²SCAN": -0.1, "PBEsol": -0.1, "LDA": -0.4, "methods_agree_on_the_sign": "too close to tell"}}, "r²SCAN+rVV10_structure_at_the_top_with_the_layers_changing_roles": {"cell_A": [[10.54, 0.023, 0.008], [0.027, 10.111, 0.008], [0.027, 0.023, 10.147]], "fractional_positions": {"Al": "0.9943 0.9948 0.0091; 0.2227 0.5073 0.2720", "Zr": "0.0110 0.9921 0.5275; 0.9978 0.2382 0.2566; 0.9954 0.2409 0.7750; 0.0068 0.4959 0.0213; 0.0139 0.4922 0.5161; 0.9968 0.7573 0.2608; 0.9775 0.7506 0.7663; 0.2439 0.0082 0.2731; 0.2572 0.0183 0.7587; 0.2611 0.2752 0.0437; 0.2598 0.2632 0.5214; 0.2379 0.4980 0.7745; 0.2582 0.7515 0.0293; 0.2613 0.7387 0.5060; 0.5019 0.9963 0.0284; 0.5034 0.9925 0.5234; 0.4991 0.2543 0.2795; 0.4849 0.2600 0.7852; 0.5118 0.4982 0.0309; 0.5145 0.4934 0.5254; 0.4940 0.7460 0.2734; 0.4816 0.7557 0.7749; 0.7421 0.9918 0.2753; 0.7337 0.9935 0.7726; 0.7589 0.2468 0.0227; 0.7637 0.2489 0.5237; 0.7520 0.4923 0.2726; 0.7393 0.4878 0.7738; 0.7566 0.7560 0.0246; 0.7593 0.7486 0.5193", "O": "0.1612 0.1393 0.1485; 0.0890 0.1148 0.3851; 0.1570 0.1223 0.6279; 0.0814 0.0776 0.8766; 0.1046 0.3837 0.1555; 0.1681 0.3852 0.3984; 0.1038 0.3673 0.6510; 0.1422 0.3683 0.9024; 0.1673 0.6188 0.1374; 0.0895 0.6163 0.3720; 0.1658 0.6084 0.6215; 0.0871 0.6315 0.8835; 0.0967 0.8764 0.0964; 0.1481 0.8664 0.3835; 0.1046 0.8737 0.6680; 0.4117 0.1486 0.1283; 0.3430 0.1252 0.3902; 0.4065 0.1277 0.6441; 0.3268 0.1576 0.8825; 0.3508 0.4049 0.1706; 0.4167 0.3568 0.4224; 0.3540 0.3823 0.6584; 0.3912 0.3944 0.9091; 0.4199 0.6579 0.1073; 0.3359 0.6185 0.3633; 0.4172 0.6395 0.6195; 0.3253 0.6509 0.8672; 0.3501 0.8916 0.1467; 0.3991 0.8689 0.3962; 0.3499 0.8798 0.6383; 0.3763 0.8931 0.8947; 0.6628 0.1045 0.1219; 0.5870 0.1034 0.3730; 0.6640 0.1011 0.6170; 0.5771 0.1048 0.8730; 0.6078 0.3638 0.1502; 0.6584 0.3644 0.3976; 0.6050 0.3586 0.6514; 0.6412 0.3619 0.9018; 0.6670 0.6060 0.1212; 0.5904 0.6028 0.3700; 0.6727 0.5987 0.6161; 0.5760 0.6019 0.8643; 0.6011 0.8648 0.1472; 0.6464 0.8612 0.3967; 0.6000 0.8605 0.6472; 0.6356 0.8627 0.8982; 0.9193 0.1239 0.1062; 0.8378 0.1401 0.3648; 0.9146 0.1346 0.6223; 0.8266 0.1462 0.8605; 0.8577 0.3723 0.1439; 0.9092 0.3784 0.3908; 0.8563 0.3789 0.6458; 0.8969 0.3827 0.8947; 0.9128 0.6351 0.1216; 0.8410 0.6412 0.3672; 0.9174 0.6390 0.6168; 0.8282 0.6415 0.8683; 0.8492 0.8727 0.1537; 0.9014 0.8828 0.3969; 0.8498 0.8794 0.6467; 0.8968 0.8879 0.9027"}}, "run_times": ["tighter r²SCAN+rVV10 relaxations of the phases in our DFT code, 6 runs (95 atoms): 42 to 115 s each on 8 vCPUs (AMD EPYC, Intel Xeon).", "one route's r²SCAN+rVV10 relaxations and elastic bands in our DFT code, with starts and steps from PET-MAD, 3 runs (95 atoms): 784 to 1,471 s each on 8 vCPUs (Intel Xeon).", "a search for paths with PET-MAD, and its r²SCAN+rVV10 saddles in our DFT code, 2 runs (95 atoms): 705 to 1,593 s each on 16 vCPUs (AMD EPYC, Intel Xeon).", "r²SCAN+rVV10 single points in our DFT code, with a search for lower electronic states and Bader charges (95 atoms): 1,534 s on 8 vCPUs (Intel Xeon).", "the phases, bands and saddle relaxed again in r²SCAN, in our DFT code, with steps from PET-MAD, 2 runs (95 atoms): 107 to 914 s each on 8 vCPUs (AMD EPYC, Intel Xeon).", "tighter r²SCAN relaxations of the phases in our DFT code, 2 runs (95 atoms): 78 to 189 s each on 8 vCPUs (AMD EPYC, Intel Xeon).", "r²SCAN single points in our DFT code, with a search for lower electronic states (95 atoms): 466 s on 8 vCPUs (AMD EPYC).", "the phases, bands and saddle relaxed again in PBEsol, in our DFT code, with steps from PET-MAD, 2 runs (95 atoms): 60 to 679 s each on 8 vCPUs (AMD EPYC).", "tighter PBEsol relaxations of the phases in our DFT code, 2 runs (95 atoms): 55 to 107 s each on 8 vCPUs (AMD EPYC).", "PBEsol single points in our DFT code, with a search for lower electronic states (95 atoms): 153 s on 8 vCPUs (AMD EPYC).", "the phases, bands and saddle relaxed again in LDA, in our DFT code, with steps from PET-MAD, 2 runs (95 atoms): 82 to 1,232 s each on 8 vCPUs (Intel Xeon).", "tighter LDA relaxations of the phases in our DFT code, 2 runs (95 atoms): 22 to 114 s each on 8 vCPUs (AMD EPYC).", "LDA single points in our DFT code, with a search for lower electronic states (95 atoms): 129 s on 8 vCPUs (AMD EPYC).", "HSE06 single points in our DFT code, with a search for lower electronic states (95 atoms): 1,710 s on 16 vCPUs (Intel Xeon).", "HSE06 single points in our DFT code, with a search for lower electronic states, 2 runs (95 atoms): 13 to 63 s each on one H100.", "r²SCAN+rVV10 single points in our DFT code, with a search for lower electronic states and Berry phases (95 atoms): 2,025 s on 8 vCPUs (Intel Xeon).", "r²SCAN single points in our DFT code, with a search for lower electronic states and Berry phases (95 atoms): 909 s on 8 vCPUs (Intel Xeon).", "PBEsol single points in our DFT code, with a search for lower electronic states and Berry phases (95 atoms): 196 s on 8 vCPUs (Intel Xeon).", "LDA single points in our DFT code, with a search for lower electronic states and Berry phases (95 atoms): 226 s on 8 vCPUs (Intel Xeon)."]}